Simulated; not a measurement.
{"material": "Pmmn CuTe(001) on Pnma Ir₂Si(001)", "family": "joints between two conductors", "design": {"substrate": "Ir2Si", "film": "CuTe", "fit": 1}, "method": "One abrupt interface between two stoichiometric slabs in vacuum, at 0 K, with the film strained to the substrate. Indices are on the axes of each space group's standard setting. Each crystal was relaxed beforehand in r²SCAN+rVV10 in VASP. The learned potential PET-MAD ranked its faces and endings, and with D3 chose the arrangement, and but for magnetic metals and some other magnets set the film's thinning and inner displacements and each slab's far face, which DFT holds as they are. r²SCAN+rVV10 in our DFT code (PAW, 480 eV, dipole correction) relaxed up to 6 Å on each side of the interface, and the same atoms of each slab alone, for up to three pairs of endings. The values are those of the pair with the highest work of separation less the cost of its two cuts, which is the potential's less what the bare slabs gain in DFT.", "check_against_measurements": {"summary": "The works were compared with published values for 30 pairs. The 6 pairs of solid elements, whose values rest on estimated surface energies, were 0.27 J/m² off (root mean square), but the 24 of a metal on a carbide, nitride or boride, mostly measured as liquid drops and then raised by 28% (the median by which the solid metals' calculated surface energies exceed their liquids' measured surface tensions), were 1.3 J/m² too high on average, and their differences hardly beat predicting none (1.15 against 1.26 J/m²). The work functions of 41 faces, nearly all of elements, were 0.31 eV off, and 0.11 eV too low on average. Works between other compounds, and the distance, are unchecked. About a fifth of the library was added after this comparison: most of its magnets, ordered alloys and semimetals, every crystal of over 24 atoms, and those with Pr, Nd or a noble gas.", "properties": {"work of separation": {"bar": "missed, with an error in a change of 1.18 J/m², against a bar of 0.45 and 1.44 for predicting no change", "least_change_taken_as_resolved": "1.45 J/m²"}, "contact potential": {"bar": "missed, with an error in a change of 0.41 eV, against a bar of 0.30 and 0.82 for predicting no change", "least_change_taken_as_resolved": "0.45 eV"}}}, "warnings": ["Nothing tests how far the two crystals would react in time, or whether this interface could be grown. Other faces, endings or oxygen contents can give very different values."], "caution": "Some of these results are doubtful; see the notes after them.", "substrate": {"formula": "Ir2Si", "space_group": "Pnma", "lattice_lengths_A": [5.265, 3.976, 7.646], "face": "(001)", "cells_in_the_ending": 1, "outer_planes_before_relaxing": "IrSi, Ir at 1.0 Å, Ir at 1.7 Å, IrSi at 2.6 Å", "on_the_relaxed_bare_face": "each element's outermost atom lies at a depth of 0.0 Å for Ir and 0.1 Å for Si", "bare_work_function_eV": 5.11}, "film": {"formula": "CuTe", "space_group": "Pmmn", "lattice_lengths_A": [3.195, 3.984, 7.101], "face": "(001)", "cells_in_the_ending": 1, "outer_planes_before_relaxing": "Te, Cu at 1.7 Å, Cu at 2.2 Å", "on_the_relaxed_bare_face": "each element's outermost atom lies at a depth of 0.0 Å for Te and 1.7 Å for Cu", "note": "The lattice lengths are the unstrained crystal's, and the bare levels the strained film's.", "bare_work_function_eV": 4.62}, "fit": "5 cells of CuTe(001) on 3 of Ir₂Si(001), with [010] along [010], in 62.8 Å² and 112 atoms; the film is strained by −0.2% and −1.1% in the plane and +0.3% along its normal", "values": {"work_of_separation_J_per_m2": 1.63, "shortest_distance_across_A": 2.57, "contact_potential_eV": -0.49}, "standard_errors": {}, "definitions": {"work_of_separation_J_per_m2": "The energy to part the interface into two relaxed slabs, with the film still strained.", "shortest_distance_across_A": "The shortest distance between an atom of the substrate and one of the film.", "contact_potential_eV": "The film's work function less the substrate's, on the bare faces that join."}, "search": ["the learned potential PET-MAD, with D3's dispersion, relaxed 32 placings, and has a work of separation of 1.69 J/m² for this one", "Ir₂Si ends, before relaxing and in one cell of its face, in IrSi, Ir at 1.0 Å, Ir at 1.7 Å, IrSi at 2.6 Å", "CuTe ends, before relaxing and in one cell of its face, in Te, Cu at 1.7 Å, Cu at 2.2 Å"], "other_endings": [], "bonding": "shortest distance across 2.57 Å (Te–Ir, the film's atom first); contacts within 1.17 times their covalent radii and 0.7 Å of both atoms' shortest: Te–Ir 14.3 per nm² at 2.57–2.79 Å", "structure": {"cell_A": [[3.976, 0.0, 0.0], [0.0, 15.794, 0.0], [0.0, 0.0, 40.96]], "symbols": "Ir Si Ir Ir Si Ir Ir Si Ir Ir Si Ir Ir Si Ir Ir Si Ir Ir Si Ir Ir Si Ir Ir Si Ir Ir Si Ir Ir Si Ir Ir Si Ir Ir Si Ir Ir Si Ir Ir Si Ir Ir Si Ir Ir Si Ir Ir Si Ir Ir Si Ir Ir Si Ir Ir Si Ir Ir Si Ir Ir Si Ir Ir Si Ir Te Cu Cu Te Te Cu Cu Te Te Cu Cu Te Te Cu Cu Te Te Cu Cu Te Te Cu Cu Te Te Cu Cu Te Te Cu Cu Te Te Cu Cu Te Te Cu Cu Te", "substrate_atoms": 72, "positions_from_the_learned_potential_A": [[1.0, 1.65, 6.58], [1.0, 4.06, 6.73], [2.99, 0.07, 7.34], [2.98, 2.78, 8.07], [0.99, 1.56, 8.92], [1.0, 4.4, 9.15], [2.98, 0.85, 10.19], [2.98, 3.7, 10.43], [1.0, 2.5, 11.21], [0.99, 5.14, 11.93], [2.98, 1.08, 12.69], [2.98, 3.48, 12.9], [0.99, 1.79, 14.03], [0.99, 4.18, 14.24], [2.98, 0.12, 15.0], [2.98, 2.77, 15.73], [0.99, 1.61, 16.53], [0.99, 4.41, 16.71], [2.98, 0.88, 17.77], [2.98, 3.71, 18.13], [0.99, 2.57, 18.88], [0.98, 5.25, 19.94], [2.99, 1.12, 20.12], [2.98, 3.34, 20.68], [1.0, 6.91, 6.58], [1.0, 9.32, 6.73], [2.99, 5.34, 7.34], [2.98, 8.05, 8.07], [0.99, 6.83, 8.92], [1.0, 9.66, 9.15], [2.98, 6.11, 10.19], [2.98, 8.96, 10.43], [1.0, 7.76, 11.21], [0.99, 10.4, 11.93], [2.98, 6.35, 12.69], [2.98, 8.74, 12.9], [0.99, 7.05, 14.03], [0.99, 9.45, 14.24], [2.98, 5.39, 15.0], [2.98, 8.01, 15.74], [0.99, 6.8, 16.56], [0.99, 9.68, 16.71], [2.98, 6.06, 17.85], [2.98, 8.97, 17.99], [0.99, 7.78, 18.85], [0.99, 10.56, 19.66], [2.97, 6.53, 20.16], [2.97, 8.84, 20.43], [1.0, 12.18, 6.58], [1.0, 14.59, 6.73], [2.99, 10.6, 7.34], [2.98, 13.31, 8.07], [0.99, 12.09, 8.92], [1.0, 14.92, 9.15], [2.98, 11.38, 10.19], [2.98, 14.23, 10.43], [1.0, 13.03, 11.21], [0.99, 15.67, 11.93], [2.98, 11.61, 12.69], [2.98, 14.01, 12.9], [0.99, 12.32, 14.03], [0.99, 14.71, 14.24], [2.98, 10.65, 15.0], [2.98, 13.3, 15.73], [0.99, 12.1, 16.52], [0.99, 14.98, 16.71], [2.98, 11.38, 17.8], [2.98, 14.25, 18.01], [1.0, 13.08, 18.84], [1.0, 15.76, 19.59], [2.98, 11.78, 20.19], [2.99, 14.09, 20.48], [1.29, 13.48, 34.38], [3.28, 13.49, 32.71], [1.3, 11.91, 32.17], [3.28, 11.9, 30.52], [1.17, 13.34, 27.7], [3.16, 13.4, 26.05], [1.18, 11.98, 25.44], [3.19, 11.85, 23.82], [1.29, 0.85, 34.38], [3.28, 0.85, 32.71], [1.3, 15.07, 32.17], [3.28, 15.06, 30.52], [3.11, 0.31, 25.62], [1.08, 0.75, 23.85], [1.16, 14.49, 25.12], [1.01, 14.62, 22.08], [1.29, 4.0, 34.38], [3.28, 4.01, 32.71], [1.3, 2.44, 32.17], [3.28, 2.43, 30.52], [3.01, 4.21, 26.26], [1.0, 4.16, 24.58], [3.0, 2.52, 24.37], [1.01, 2.8, 22.38], [1.29, 7.16, 34.38], [3.28, 7.17, 32.71], [1.3, 5.59, 32.17], [3.28, 5.59, 30.52], [2.02, 7.66, 25.93], [3.96, 8.09, 24.39], [2.96, 5.76, 24.23], [0.97, 6.1, 22.62], [1.29, 10.32, 34.38], [3.28, 10.33, 32.71], [1.3, 8.75, 32.17], [3.28, 8.75, 30.52], [1.45, 10.46, 27.63], [3.5, 10.12, 26.01], [1.71, 9.79, 24.42], [0.99, 9.18, 22.03]], "relaxed_positions_A": [[1.0, 1.65, 6.58], [1.0, 4.06, 6.73], [2.99, 0.07, 7.34], [2.98, 2.78, 8.07], [0.99, 1.56, 8.92], [1.0, 4.4, 9.15], [2.98, 0.85, 10.19], [2.98, 3.7, 10.43], [1.0, 2.5, 11.21], [0.99, 5.14, 11.93], [2.98, 1.08, 12.69], [2.98, 3.48, 12.9], [0.99, 1.79, 14.03], [0.99, 4.18, 14.24], [2.98, 0.12, 15.0], [2.98, 2.77, 15.75], [1.0, 1.59, 16.52], [0.99, 4.42, 16.72], [2.99, 0.86, 17.79], [2.99, 3.71, 18.16], [1.0, 2.54, 18.87], [0.99, 5.24, 19.96], [2.99, 1.12, 20.12], [3.0, 3.3, 20.71], [1.0, 6.91, 6.58], [1.0, 9.32, 6.73], [2.99, 5.34, 7.34], [2.98, 8.05, 8.07], [0.99, 6.83, 8.92], [1.0, 9.66, 9.15], [2.98, 6.11, 10.19], [2.98, 8.96, 10.43], [1.0, 7.76, 11.21], [0.99, 10.4, 11.93], [2.98, 6.35, 12.69], [2.98, 8.74, 12.9], [0.99, 7.05, 14.03], [0.99, 9.45, 14.24], [2.98, 5.39, 15.0], [2.98, 8.01, 15.75], [0.99, 6.8, 16.54], [0.99, 9.68, 16.71], [2.98, 6.05, 17.86], [2.98, 8.98, 18.01], [1.0, 7.77, 18.83], [1.0, 10.51, 19.64], [2.98, 6.52, 20.16], [2.98, 8.8, 20.44], [1.0, 12.18, 6.58], [1.0, 14.59, 6.73], [2.99, 10.6, 7.34], [2.98, 13.31, 8.07], [0.99, 12.09, 8.92], [1.0, 14.92, 9.15], [2.98, 11.38, 10.19], [2.98, 14.23, 10.43], [1.0, 13.03, 11.21], [0.99, 15.67, 11.93], [2.98, 11.61, 12.69], [2.98, 14.01, 12.9], [0.99, 12.32, 14.03], [0.99, 14.71, 14.24], [2.98, 10.65, 15.0], [2.99, 13.3, 15.74], [1.0, 12.09, 16.51], [1.0, 14.96, 16.71], [2.99, 11.38, 17.8], [2.99, 14.23, 18.04], [1.0, 13.05, 18.83], [1.0, 15.73, 19.61], [2.98, 11.74, 20.18], [2.99, 14.02, 20.5], [1.26, 13.54, 34.67], [3.25, 13.54, 33.01], [1.26, 11.97, 32.46], [3.25, 11.96, 30.81], [1.17, 13.38, 27.84], [3.16, 13.45, 26.17], [1.2, 12.0, 25.57], [3.2, 11.87, 23.93], [1.26, 0.9, 34.67], [3.25, 0.91, 33.01], [1.26, 15.13, 32.46], [3.25, 15.12, 30.81], [3.12, 0.31, 25.63], [1.09, 0.73, 23.85], [1.16, 14.49, 25.18], [1.01, 14.63, 22.06], [1.26, 4.06, 34.67], [3.25, 4.07, 33.01], [1.26, 2.49, 32.46], [3.25, 2.48, 30.81], [3.04, 4.19, 26.19], [1.03, 4.18, 24.57], [3.04, 2.48, 24.33], [1.02, 2.8, 22.4], [1.26, 7.22, 34.67], [3.25, 7.22, 33.01], [1.26, 5.65, 32.46], [3.25, 5.64, 30.81], [1.86, 7.7, 25.94], [3.81, 8.3, 24.54], [2.97, 5.91, 24.29], [0.97, 6.08, 22.63], [1.26, 10.38, 34.67], [3.25, 10.38, 33.01], [1.26, 8.81, 32.46], [3.25, 8.8, 30.81], [1.35, 10.53, 27.77], [3.38, 10.27, 26.12], [1.68, 9.85, 24.42], [0.99, 9.12, 22.05]], "largest_force_eV_per_A": 0.035}, "notes_on_the_results": {"warnings": ["The joined cell has rearranged, moving an atom of Cu in CuTe by 2.9 Å, and another search could end elsewhere.", "The crystals have begun to react or mix, and the values include that. These atoms have lost at least half of their shortest bonds to their own crystal, and are bonded to the other: 2 Te of CuTe (from Cu to Ir).", "In the joined cell, through much of the slab of CuTe, some distances between neighbours have changed by about 0.6 Å beyond any strain, so it may no longer have the structure that is named."]}, "run_times": ["structure search with the learned potential PET-MAD and D3 (112 atoms): 348 s on 16 vCPUs (AMD EPYC).", "r²SCAN+rVV10 relaxation of a slab in our DFT code, 3 runs (40 to 112 atoms): 54 to 583 s each on 16 vCPUs (AMD EPYC, Intel Xeon).", "r²SCAN+rVV10 single point of a slab in our DFT code, 3 runs (40 to 112 atoms): 53 to 360 s each on 16 vCPUs (AMD EPYC, Intel Xeon)."]}